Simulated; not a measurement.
{"formula": "Li4AgBr5", "space_group": "P3m1", "property": "band gap", "method": {"name": "HSE06, without phonons or spin–orbit coupling, but for the values that name the coupling", "program": "dft", "known_error": "In our tests on 80 compounds of Cu or Ag, HSE06 missed the measured gap by 0.35 eV on average, and was usually too narrow."}, "values": {"band_gap_eV": 3.46, "gap_type": "direct", "valence_top_at": "Γ", "conduction_bottom_at": "Γ", "least_direct_gap_eV": 3.46, "band_gap_with_spin_orbit_eV": 3.39}, "structure": {"cell": {"a": 4.159, "c": 34.027}, "sites": [["Li", "1a", 0, 0, 0], ["Li", "1a", 0, 0, 0.1936], ["Li", "1a", 0, 0, 0.3878], ["Li", "1a", 0, 0, 0.582], ["Li", "1a", 0, 0, 0.7913], ["Li", "1b", "1/3", "2/3", 0.0965], ["Li", "1b", "1/3", "2/3", 0.2907], ["Li", "1b", "1/3", "2/3", 0.4849], ["Ag", "1b", "1/3", "2/3", 0.6822], ["Ag", "1b", "1/3", "2/3", 0.8909], ["Br", "1a", 0, 0, 0.1198], ["Br", "1a", 0, 0, 0.314], ["Br", "1a", 0, 0, 0.5082], ["Br", "1a", 0, 0, 0.7173], ["Br", "1a", 0, 0, 0.926], ["Br", "1b", "1/3", "2/3", 0.0227], ["Br", "1b", "1/3", "2/3", 0.2169], ["Br", "1b", "1/3", "2/3", 0.4111], ["Br", "1b", "1/3", "2/3", 0.6044], ["Br", "1b", "1/3", "2/3", 0.8131]], "relaxed_in": "r²SCAN+rVV10", "starting_structure": "a calculated one from the Alexandria database"}, "ground_state": {"method": "r²SCAN+rVV10", "program": "dft", "energy_above_hull_meV_per_atom": 29, "band_gap_eV": 2.56, "magnetic_order": "none"}, "notes_on_the_results": {"notes": ["The gap with spin–orbit coupling is HSE06's, less the 0.07 eV that the coupling takes from the gap in r²SCAN on this structure."]}, "run_times": {"this_property": ["HSE06 single point with band energies (20 atoms, 36 k-points, bands at 1 k-point): 55 s on 16 vCPUs (Intel Xeon).", "r²SCAN single point (20 atoms, 36 k-points): 15 s on 4 vCPUs (Intel Xeon).", "r²SCAN single point (20 atoms, 144 k-points): 16 s on 16 vCPUs (Intel Xeon).", "r²SCAN single point with band energies (20 atoms, 36 k-points, bands at 26 k-points): 13 s on 16 vCPUs (Intel Xeon).", "r²SCAN single point with band energies (20 atoms, 36 k-points, bands at 6 k-points): 24 s on 4 vCPUs (Intel Xeon).", "r²SCAN+SOC single point with band energies (20 atoms, 36 k-points, with a search for the band edges over many further k-points): 72 s on 16 vCPUs (Intel Xeon).", "Together these used 44 vCPU-minutes.", "Of these, the runs added for a study of the band edges with spin–orbit coupling (methods run: r²SCAN, r²SCAN+SOC) used 30 vCPU-minutes.", "A calculation may also rest on runs that weren't added for it."]}}